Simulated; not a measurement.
{"formula": "Ce8C4O3", "space_group": "C2/m", "property": "relaxed structure and formation energy", "method": {"name": "r²SCAN", "program": "dft", "known_error": "On compounds other than oxides and halides in our tests, it missed measured formation enthalpies by 0.06 eV per atom and volumes by 1.6% on average. Its competing phases and elements may have used any of our builds. Put on one zero, their energies agreed within 0.13 meV per atom in nine of ten, but about one magnetic run in fifty ended in another state."}, "notes": ["A learned potential took the relaxation's first steps, and DFT finished it. No distortion of lower symmetry was looked for, except any that an order of spins or orbitals brings, so the crystal may be unstable against one.", "The hull is built from a list of measured and predicted phases of these elements, in the same method. Most of those were relaxed by a learned potential and then loosely by DFT, which in a few left the potential's cell as it was.", "The states at the Fermi level are averaged over about 0.1 eV.", "A label such as Ce1 counts that element's sites, in the structure's order.", "The formation energy is relative to fcc Ce, graphite and O₂ molecules.", "Our list of phases has no other structure of this formula, so none was compared.", "r²SCAN leaves the 4f electron of trivalent Ce at the Fermi level, which can make an insulator a metal. A partly filled 4f shell has several states in r²SCAN, and a calculation can end in one that is up to 0.1 eV per atom above the lowest.", "r²SCAN can give a metal moments that are too large, or that the real one lacks, and can choose the wrong order.", "The moment on Ce is the spin alone, without the orbital moment, which opposes the spin and is usually larger."], "caution": "Some of these results are doubtful; see the notes after them.", "structure": {"cell": {"a": 10.226, "b": 10.258, "c": 7.241, "beta": 134.76}, "sites": [["Ce", "4g", 0, 0.2463, 0], ["Ce", "4h", 0, 0.2504, 0.5], ["Ce", "4i", 0.2447, 0, 0.4875], ["Ce", "4i", 0.2492, 0, 1.0011], ["C", "2a", 0, 0, 0], ["C", "2d", 0, 0.5, 0.5], ["C", "4e", 0.25, 0.25, 0], ["O", "2c", 0, 0, 0.5], ["O", "4f", 0.25, 0.25, 0.5]], "relaxed_in": "r²SCAN", "before_relaxation": {"source": "a calculated one from the Alexandria database", "space_group": "C2/m", "cell": {"a": 10.135, "b": 10.196, "c": 7.184, "beta": 134.71}, "sites": [["Ce", "4g", 0, 0.2469, 0], ["Ce", "4h", 0, 0.2492, 0.5], ["Ce", "4i", 0.2451, 0, 0.4881], ["Ce", "4i", 0.2502, 0, 0.9993], ["C", "2a", 0, 0, 0], ["C", "2d", 0, 0.5, 0.5], ["C", "4e", 0.25, 0.25, 0], ["O", "2c", 0, 0, 0.5], ["O", "4f", 0.25, 0.25, 0.5]]}}, "values": {"formation_energy_eV_per_atom": -1.437, "energy_above_hull_meV_per_atom": 20, "cohesive_energy_eV_per_atom": 6.15, "band_gap_eV": 0.0, "states_at_fermi_level_per_eV_per_atom": 0.96, "unenhanced_sommerfeld_coefficient_mJ_per_K2_per_mol_of_atoms": 2.26, "density_g_per_cm3": 7.49, "volume_Å3_per_atom": 17.98, "magnetic_order": "ferromagnetic", "kind_of_order_is_decided_in_this_method": false, "net_moment_μB_per_formula_unit": 7.03, "dimensions_of_bonding": 3, "is_polar": false, "nearest_neighbours_Å": {"Ce–C": 2.51, "Ce–O": 2.56}, "neighbours": {"Ce1": "3 C (1 at 2.53 and 2 at 2.56 Å), 2 O at 2.57 Å and 12 Ce at 3.56 to 3.70 Å", "Ce2": "3 O (2 at 2.56 and 1 at 2.57 Å) and 3 C (1 at 2.56 and 2 at 2.57 Å) [CeO₃C₃ octahedron]", "Ce3": "2 C at 2.51 and 2.55 Å, 3 O at 2.57 Å and 12 Ce at 3.56 to 3.70 Å", "Ce4": "4 C (1 at 2.54, 2 at 2.56 and 1 at 2.57 Å), 1 O at 2.58 Å and 12 Ce at 3.56 to 3.69 Å", "C1": "6 Ce (2 at 2.51, 2 at 2.53 and 2 at 2.54 Å)", "C2 and C3": "6 Ce at 2.55 to 2.57 Å", "O1 and O2": "6 Ce at 2.56 to 2.58 Å"}, "lowest_mixture_of_other_formulas": [{"formula": "Ce2CO", "space_group": "I4_1/amd", "share_of_atoms": 0.8, "formation_energy_eV_per_atom": -1.762, "structure_is_from": "Alexandria"}, {"formula": "Ce2C", "space_group": "R-3m", "share_of_atoms": 0.2, "formation_energy_eV_per_atom": -0.234, "structure_is_by_analogy": true}], "energy_above_that_mixture_meV_per_atom": 20}, "notes_on_the_results": {"notes": ["Through its 2 to 4 C and 1 to 3 O, each Ce shares edges with 8 to 12 Ce, and corners with 6 to 9 Ce (Ce–C/O–Ce 91 to 180°).", "The relaxed crystal is itself among the listed phases, one from Alexandria.", "The magnetic order is undecided, since the lowest states are too close to rank with confidence."]}, "run_times": {"relaxation_and_ground_state": ["The learned potential PET-MAD, first guess at the structure, which DFT may not use (15 atoms): 13 s on 4 vCPUs (Intel Xeon).", "r²SCAN single point, 2 runs (15 atoms): 27 s (5×5×5 k-mesh, light settings) and 35 s (48 k-points, spin-polarised) on 4 vCPUs (Intel Xeon).", "r²SCAN single point, 42 runs (spin-polarised): from 17 s (15 atoms, 5×5×5 k-mesh, light settings) to 2.5 min (30 atoms, 192 k-points) on 16 vCPUs, summing to 38 min.", "r²SCAN relaxation, 4 runs (spin-polarised): from 49 s (15 atoms, 5×5×5 k-mesh, 4 steps) to 9.2 min (30 atoms, 192 k-points, 4 steps) on 16 vCPUs (Intel Xeon), summing to 19 min.", "r²SCAN single point, 3 runs (15 atoms, 5×5×5 k-mesh, spin-polarised, light settings): 58 to 77 s each on 16 vCPUs, summing to 3.3 min.", "r²SCAN single point with band energies (15 atoms, 384 k-points, bands at 239 k-points, spin-polarised): 2.0 min on 16 vCPUs (Intel Xeon).", "Together these used 17 vCPU-hours."]}}